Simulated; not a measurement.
{"formula": "InAl3As4", "space_group": "P-43m", "property": "point defect", "of": {"defect": "V on In's site"}, "method": {"name": "r²SCAN supercell at one k-point, searched from several starting structures in PBEsol, corrected for its size, and set against HSE06's band edges", "program": "VASP 6.6.1, with our DFT code for the band edges and the permittivity, and pydefect 0.10.1 for the correction", "known_error": "Twenty-nine levels of Ti to Cu, nearly all in tetrahedral semiconductors, were 0.2 eV from measured ones on average, but both in gaps of over 3.5 eV were 0.8 too high; formation energies were 0.5 eV off for Schottky and Frenkel pairs, nearly all in halides, and a like calculation of neutral oxygen vacancies was 0.8 eV off."}, "notes": ["Where V has a partly filled d or f shell, its levels are less sure, since r²SCAN misplaces such a shell.", "The remaining notes are on the crystal's structure and ground state.", "The gap in r²SCAN is typically 20 to 30% too narrow, by our tests."], "caution": "Some of these results are doubtful; see the notes after them.", "structure": {"cell": {"a": 5.78}, "sites": [["In", "1a", 0, 0, 0], ["Al", "3c", 0, 0.5, 0.5], ["As", "4e", 0.2606, 0.2606, 0.2606]], "relaxed_in": "r²SCAN", "starting_structure": "an ordered model of a disordered alloy, made by putting other elements into a structure from the Materials Project or the Crystallography Open Database and relaxing it with the learned potential PET-OMat"}, "values": {"host_band_gap_eV": 2.18, "stable_charges": [1, 0, -1], "transition_levels": [{"charges": "+1/0", "above_valence_band_eV": 0.02, "below_conduction_band_eV": 2.16}, {"charges": "0/-1", "above_valence_band_eV": 1.7, "below_conduction_band_eV": 0.48}], "formation_energy_with_fermi_level_at_valence_band_top_eV": {"+2": 1.58, "+1": 1.26, "0": 1.27, "-1": 2.97, "-2": 5.59}, "formation_energy_with_fermi_level_in_mid_gap_eV": 1.27, "growth_for_these_energies": {"favours_the_defect": "most", "chemical_potentials_from_elements_at_0_K_eV": {"V": -1.32, "In": -0.78}, "in_equilibrium_with": ["the phases into which the crystal would decompose, in its place", "solid AlAs from the Materials Project", "solid VAs from the Materials Project"]}, "unpaired_electrons": {"+1": 1, "0": 2, "-1": 3}, "capture_of_a_carrier": {"charge_before": -1, "captures": "hole", "zero_phonon_line_eV": 1.69, "relaxation_energy_eV": 0.16, "mean_phonon_energy_meV": 28, "huang_rhys_factor": 5.5, "classical_barrier_to_nonradiative_capture_eV": 3.8, "emission_peak_if_radiative_eV": 1.54, "emission_width_at_300_K_eV": 0.22}}, "ground_state": {"method": "r²SCAN", "program": "our DFT code", "energy_above_hull_meV_per_atom": 11, "magnetic_order": "none"}, "notes_on_the_results": {"notes": ["Charges from +2 to −4 were calculated, in a supercell of 48 atoms whose images lie 10.0 Å apart. There, at one mean-value k-point, away from Γ, VASP relaxed 33 defect structures with PBEsol, and then, with r²SCAN, the best at each charge that the defect held. A relaxation stops, often at its first step in the second functional, once it is predicted to gain under 4 meV more in the first or 8 meV in the second, and that gain is counted. One that runs out of steps may have up to 50 meV left. The size correction (after Kumagai and Oba) uses a static permittivity of 11.2.", "Aligned by the mean electrostatic potential, HSE06's valence-band top lies 0.21 eV below r²SCAN's, and its conduction-band bottom 0.08 eV above r²SCAN's, whose gap is 1.88 eV with the supercell's settings. Unless it is said below, a deep level stays put while those edges move, so its depth changes by that edge's shift.", "With r²SCAN, VASP also ran the states that are stable or nearly so in a larger supercell, of 96 atoms whose images lie 14.2 Å apart, but at a charge of +1, a carrier that was held in the first cell didn't stay localised there. So they all keep the first cell's energies, of which that state's is less sure than usual.", "At a charge of +1, with one unpaired electron and 81% of the atoms' spin on one V, it has 4 As at 2.45 Å, where In had 4 As at 2.61 Å. At a charge of 0, with two unpaired electrons and 89% of the atoms' spin on one V, it has 4 As at 2.49 Å, where In had 4 As at 2.61 Å. At a charge of −1, with three unpaired electrons and 91% of the atoms' spin on one V, it has 4 As at 2.52 Å, where In had 4 As at 2.61 Å.", "These energies put the crystal 11 meV per atom above its competing phases of other formulas, which is within the functional's error, so it is taken as level with them, which narrows the chemical potentials' range or fixes them.", "At a charge of −1 the defect can capture a hole from the valence-band top, which frees 1.69 eV. The atoms then move, by 1.9 amu^½ Å in mass-weighted distance, and give 0.16 eV to phonons, so the emission peaks at 1.54 eV. Of that relaxation, 0.04 eV is the correction for the cell's size, mostly for the ions' polarisation beyond it. The motion and its forces are only those within the cell. By the forces that set off that motion, the phonons' mean energy is 28 meV, and so the Huang–Rhys factor is 5.5. That makes the band 0.16 eV wide at half its height in the cold, and 0.22 eV at 300 K. The two states' parabolas cross 3.8 eV up, which is the classical barrier to capture without light. Any error in HSE06's gap passes into these energies. Stiff modes rule the phonons' mean energy, so the Huang–Rhys factor is a lower bound. This isn't the light of a transition within V's own d or f shells, which wasn't calculated. In our tests in GaN, this method's emission peaks were 0.15 to 0.9 eV too low.", "With the Fermi level at the valence-band top, the formation energy is 8.60 eV at a charge of −3 and 13.19 eV at −4. By these runs those charges are never stable, and in a larger cell the defect may not keep them.", "At a charge of +2, where it isn't stable, the last carriers may be the band's own, which only so small a cell holds near the defect. The level (+1/0) lies inside r²SCAN's own valence band, and would leave the gap if it moved with that edge to HSE06's. The level (+1/0) lies so near the valence-band top that the charge +1 may not be stable. Only the nearest neighbours are listed, so longer bonds may be left out."]}, "run_times": {"this_property": ["Our DFT code, r²SCAN single point (8 atoms, 54 k-points): 5 s on 4 vCPUs (AMD EPYC).", "Our DFT code, HSE06 single point (8 atoms, 54 k-points): 14 s on 16 vCPUs (AMD EPYC).", "Our DFT code, r²SCAN single point with band energies (8 atoms, 5×5×5 k-mesh, bands at 4 k-points): 5 s on 4 vCPUs (AMD EPYC).", "Our DFT code, r²SCAN DFPT Γ-point phonons, permittivity and Born charges with their ground state (8 atoms, 5×5×5 k-mesh, further k-points of its own for the field's response): 29 s on 16 vCPUs (AMD EPYC).", "pydefect, finite-size charge corrections, 36 runs: 2 to 3 s each on 4 vCPUs (AMD EPYC), summing to 74 s.", "Its runs, timed or not, include those on the perfect crystal, and any on an element, but not those behind its hull of competing phases."]}}